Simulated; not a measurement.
{"formula": "Ag3ZnF8", "space_group": "Cm", "property": "orbital make-up of the electronic states", "method": {"name": "r²SCAN, with Löwdin's projections of the states", "program": "our DFT code", "known_error": "In our tests on 61 crystals, our DFT code and VASP agreed within 0.05 eV on a centre and 1 point on a share nine times in ten, but another choice of orbitals often changes a share by 10 to 60% of itself, and typically moves a centre by 0.1 eV, or by 0.3 for an early metal's d and 0.7 for a metal's p."}, "notes": ["Our DFT code projects the states on free atoms' orbitals, made orthogonal by Löwdin's method, and our own script averages over energy, so counts and shares are approximate.", "A shell's centre is the mean energy of the middle 80% of its filled states, over all its element's atoms, and its marks are the means around their 10% and 90% points. Its count includes its share of the bonds, so a formally empty shell has one too.", "What a shell has below the lowest energy that is counted, as in the 2s bands of N, O and F, is left out, so its count can be short.", "In our tests against measurement (in arXiv:1505.05245 and arXiv:2007.11150), r²SCAN put the d states of Zn and Cd 1.6 to 3.2 eV too high.", "Energies are from the valence-band top, and states are counted down to −12 eV, or −17 for Zn 3d. A shell may have gaps between its marks, so its centre is a mean and needn't be a level. Weight in a distant band can pull a mark far out, and the centre too.", "The shares of the highest filled and the lowest empty state are means over any states that are degenerate with them. Those within 0.3 eV can differ, since a flatter band nearby can outweigh that state.", "The rest of the states lies in shells that aren't named, such as most elements' outer s, or in no orbital, as between the atoms. Most metals' empty p shells aren't projected on, so their neighbours' counts and shares take in part of that weight.", "The remaining notes are on the crystal's structure and ground state.", "r²SCAN can choose the wrong magnetic order, or give one to a crystal that really has none."], "caution": "The crystal's structure or ground state is in some doubt; see the notes after the results.", "structure": {"cell": {"a": 14.073, "b": 4.165, "c": 7.075, "beta": 108.55}, "sites": [["Ag", "2a", 0, 0, 0], ["Ag", "2a", 0.1055, 0, 0.6001], ["Ag", "2a", 0.3161, 0, 0.0484], ["Zn", "2a", 0.4061, 0, 0.6266], ["F", "2a", 0.0684, 0, 0.3017], ["F", "2a", 0.141, 0, 0.8987], ["F", "2a", 0.2915, 0, 0.7294], ["F", "2a", 0.3327, 0, 0.3495], ["F", "2a", 0.4874, 0, 0.9628], ["F", "2a", 0.5428, 0, 0.5944], ["F", "2a", 0.8284, 0, 0.0483], ["F", "2a", 0.9277, 0, 0.6814]], "relaxed_in": "r²SCAN", "starting_structure": "a calculated one from the Alexandria database"}, "values": {"filled_shells": {"Ag 4d": {"electrons_per_atom": 9.3, "centre_eV": -2.5, "lower_mark_eV": -5.1, "upper_mark_eV": -0.9}, "Zn 3d": {"electrons_per_atom": 9.9, "centre_eV": -4.1, "lower_mark_eV": -5.6, "upper_mark_eV": -2.1}, "F 2p": {"electrons_per_atom": 5.7, "centre_eV": -3.42, "lower_mark_eV": -5.6, "upper_mark_eV": -1.2}}, "shares_within_0.3_eV_of_the_valence_band_top_percent": {"Ag 4d": 52, "F 2p": 44, "Zn 3d": 1, "the rest": 3}, "shares_within_0.3_eV_of_the_conduction_band_bottom_percent": {"Ag 4d": 58, "F 2p": 36, "the rest": 5}, "shares_of_the_highest_filled_state_percent": {"Ag 4d": 53, "F 2p": 44, "Zn 3d": 1, "the rest": 3}, "shares_of_the_lowest_empty_state_percent": {"Ag 4d": 58, "F 2p": 33, "the rest": 9}}, "ground_state": {"method": "r²SCAN", "program": "our DFT code", "energy_above_hull_meV_per_atom": 94, "magnetic_order": "antiferromagnetic"}, "notes_on_the_results": {"notes": ["The remaining notes are on the crystal's structure and ground state.", "Without a U, the gap in r²SCAN of a compound with moments on an open d shell can be several times too narrow."]}, "run_times": {"this_property": ["Our DFT code, r²SCAN single point with density of states (24 atoms, 100 k-points, 648-point k-mesh for the density of states, spin-polarised): 9.4 min on 16 vCPUs (AMD EPYC)."]}}